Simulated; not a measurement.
{"material": "Zn₀.₇₅Mg₀.₂₅Se/Ge on Ge(110)", "family": "junctions between semiconductors of different families", "design": {"substrate": "Ge", "face": "110", "first": "Zn0.75Mg0.25Se", "second": "Ge"}, "junction": "Zn₀.₇₅Mg₀.₂₅Se/Ge on Ge(110)", "substrate": "Ge", "face": "110", "method": "VASP. Each layer is strained to the substrate's lattice and relaxed in r²SCAN+rVV10. Its band edges are HSE06's, plus the shift that spin–orbit coupling gives the valence edge in r²SCAN. A superlattice of the two, relaxed in r²SCAN, lines them up. An alloy's conduction edge is the centre of its lowest unfolded valley. Its valence edge comes from the centre of its cell's three top levels, split again by the standard three-band formula, with its parents' calculated splitting under this strain and the cell's own strength of spin–orbit coupling.", "check_against_measurements": {"summary": "Against 14 measured junctions between families, the barrier for holes missed by 0.38 eV on average and by up to 0.75. Ten have germanium or its tin alloy as one side, six of them from one laboratory, and all ten steps came out too large in size. Only two join a III–V to a II–VI, and both came out about 0.2 eV too small. The other two, with silicon and copper chloride, came out 0.6 eV too small, and silicon-rich layers were left out of these rules after that was seen. Ten were measured on (001), where the offset depends on the interface's make-up, and all were calculated on (110). Barriers for electrons missed by 0.34 on average, their changes were no better than predicting none, and the gaps weren't scored.", "properties": {"barrier for holes": {"bar": "missed, with values 0.38 eV off on average against a bar of 0.34, though its error in a change is 0.17 where predicting no change has 0.49", "least_change_taken_as_resolved": "0.65 eV"}}, "failed": {"barrier for electrons": "an error in a change of 0.34 eV, against a bar of 0.17 and 0.33 for predicting no change"}}, "limits": "The atoms are at rest and the interfaces abrupt. Each layer is taken as coherent and uniform, whether or not it could be grown so. This method's gaps are mostly too small, by up to about 0.3 eV in cubic III–V compounds, 0.5 in cubic II–VI ones and 0.9 in ZnO, so it can close a narrow gap that is really open. Real interfaces between families mix and dope each other, which is left out. Against the centre of the top levels in cells of 256 atoms, in r²SCAN without spin–orbit coupling, an alloy's valence edge was mostly within 0.04 eV, but up to 0.12 too low in alloys of very unlike anions, whose highest, partly localised level lay up to 0.18 above it. The small cell also mixes the valleys, so the conduction edge can lie 0.3 eV above the cell's lowest level, and is then uncertain by about 0.1.", "definition": "A barrier is the step in energy that a carrier meets in passing from the first layer into the second, as the mean of the superlattice's two interfaces. For electrons it is the second layer's conduction edge less the first's, and for holes the first layer's valence edge less the second's.", "barriers_eV": {"HSE06": {"electrons": -0.119, "holes": -1.725}, "HSE06 with spin–orbit coupling": {"electrons": -0.119, "holes": -1.714}}, "alignment_as_calculated": "of type I, with both carriers in the second layer, though its smaller barrier is near enough to zero for the method's error to change the type", "first_layer": {"material": "Zn0.75Mg0.25Se", "cell": "one special quasirandom structure of 32 atoms", "unstrained_a_by_Vegards_law_A": 5.719, "mean_strain_in_plane_percent": -1.21, "strain_along_growth_axis_percent": 1.07, "mean_tensile_stress_in_plane_GPa": -1.3, "mean_bond_lengths_A": {"Mg–Se": 2.531, "Zn–Se": 2.445}, "band_gap_eV": {"HSE06": 2.656, "HSE06 with spin–orbit coupling": 2.55}, "HSE06_valleys_above_conduction_edge_eV": {"Γ": [0.0], "X": [1.2, 1.19, 1.09], "L": [1.32, 1.32, 1.2, 1.19], "Δ": [1.33, 1.33, 1.24]}, "splitting_of_top_two_valence_bands_from_its_parents_under_this_strain_eV": 0.077, "small_cells_own_highest_level_above_the_valence_edge_eV": 0.003, "structure_before_relaxing": {"cell_A": [[7.99, 0.0, 0.0], [0.0, 11.3, 0.0], [0.0, 0.0, 8.147]], "symbols": ["Zn", "Se", "Zn", "Se", "Zn", "Se", "Zn", "Se", "Zn", "Se", "Zn", "Se", "Mg", "Se", "Mg", "Se", "Zn", "Se", "Zn", "Se", "Mg", "Se", "Zn", "Se", "Zn", "Se", "Zn", "Se", "Mg", "Se", "Zn", "Se"], "positions_A": [[0.0, 0.0, 1.018], [0.0, 1.412, 3.055], [1.998, 2.825, 3.055], [1.998, 4.238, 1.018], [0.0, 0.0, 5.092], [0.0, 1.412, 7.129], [1.998, 2.825, 7.129], [1.998, 4.238, 5.092], [0.0, 5.65, 1.018], [0.0, 7.062, 3.055], [1.998, 8.475, 3.055], [1.998, 9.888, 1.018], [0.0, 5.65, 5.092], [0.0, 7.062, 7.129], [1.998, 8.475, 7.129], [1.998, 9.888, 5.092], [3.995, 0.0, 1.018], [3.995, 1.412, 3.055], [5.993, 2.825, 3.055], [5.993, 4.238, 1.018], [3.995, 0.0, 5.092], [3.995, 1.412, 7.129], [5.993, 2.825, 7.129], [5.993, 4.238, 5.092], [3.995, 5.65, 1.018], [3.995, 7.062, 3.055], [5.993, 8.475, 3.055], [5.993, 9.888, 1.018], [3.995, 5.65, 5.092], [3.995, 7.062, 7.129], [5.993, 8.475, 7.129], [5.993, 9.888, 5.092]]}, "structure_after_relaxing": {"cell_A": [[7.99, 0.0, 0.0], [0.0, 11.3, 0.0], [0.0, 0.0, 8.175]], "symbols": ["Zn", "Se", "Zn", "Se", "Zn", "Se", "Zn", "Se", "Zn", "Se", "Zn", "Se", "Mg", "Se", "Mg", "Se", "Zn", "Se", "Zn", "Se", "Mg", "Se", "Zn", "Se", "Zn", "Se", "Zn", "Se", "Mg", "Se", "Zn", "Se"], "positions_A": [[-0.016, 0.037, 1.029], [-0.008, 1.398, 3.057], [1.981, 2.819, 3.024], [1.989, 4.242, 1.02], [-0.02, 0.012, 5.091], [-0.002, 1.38, 7.152], [1.979, 2.819, 7.187], [1.997, 4.111, 5.105], [-0.015, 5.647, 1.037], [0.0, 7.09, 3.001], [1.984, 8.515, 3.027], [2.002, 9.976, 1.085], [-0.004, 5.637, 5.096], [-0.044, 7.03, 7.214], [1.996, 8.505, 7.207], [1.94, 9.867, 5.061], [4.016, 0.047, 1.04], [4.002, 1.456, 3.008], [6.01, 2.821, 3.034], [6.001, 4.221, 1.029], [3.996, 0.029, 5.107], [3.995, 1.441, 7.222], [6.01, 2.818, 7.184], [5.994, 4.107, 5.104], [4.011, 5.647, 1.037], [3.992, 7.107, 3.004], [6.004, 8.509, 3.024], [5.993, 9.912, 1.014], [3.999, 5.64, 5.095], [4.054, 7.045, 7.209], [6.013, 8.495, 7.183], [6.036, 9.822, 5.107]]}}, "second_layer": {"material": "Ge", "cell": "four atoms", "unstrained_a_by_Vegards_law_A": 5.65, "mean_strain_in_plane_percent": 0.0, "strain_along_growth_axis_percent": -0.0, "mean_tensile_stress_in_plane_GPa": -0.1, "mean_bond_lengths_A": {"Ge–Ge": 2.447}, "band_gap_eV": {"HSE06": 0.812, "HSE06 with spin–orbit coupling": 0.716}, "HSE06_valleys_above_conduction_edge_eV": {"L": [-0.0, -0.0, 0.0, 0.0], "Γ": [0.09], "Δ": [0.24, 0.24, 0.24], "X": [0.44, 0.44, 0.44]}, "r2SCAN_splitting_of_top_two_valence_bands_eV": 0.0, "structure_before_relaxing": {"cell_A": [[3.995, 0.0, 0.0], [0.0, 5.65, 0.0], [0.0, 0.0, 3.995]], "symbols": ["Ge", "Ge", "Ge", "Ge"], "positions_A": [[0.0, 0.0, 0.999], [0.0, 1.412, 2.996], [1.998, 2.825, 2.996], [1.998, 4.238, 0.999]]}, "structure_after_relaxing": {"cell_A": [[3.995, 0.0, 0.0], [0.0, 5.65, 0.0], [0.0, 0.0, 3.995]], "symbols": ["Ge", "Ge", "Ge", "Ge"], "positions_A": [[0.0, 0.0, 0.999], [0.0, 1.412, 2.996], [1.998, 2.825, 2.996], [1.998, 4.238, 0.999]]}}, "superlattice_before_relaxing": {"cell_A": [[7.99, 0.0, 0.0], [0.0, 11.3, 0.0], [0.0, 0.0, 32.33]], "symbols": ["Zn", "Se", "Zn", "Se", "Zn", "Se", "Zn", "Se", "Zn", "Se", "Zn", "Se", "Mg", "Se", "Mg", "Se", "Zn", "Se", "Zn", "Se", "Mg", "Se", "Zn", "Se", "Zn", "Se", "Zn", "Se", "Mg", "Se", "Zn", "Se", "Zn", "Se", "Zn", "Se", "Zn", "Se", "Zn", "Se", "Zn", "Se", "Zn", "Se", "Mg", "Se", "Mg", "Se", "Zn", "Se", "Zn", "Se", "Mg", "Se", "Zn", "Se", "Zn", "Se", "Zn", "Se", "Mg", "Se", "Zn", "Se", "Ge", "Ge", "Ge", "Ge", "Ge", "Ge", "Ge", "Ge", "Ge", "Ge", "Ge", "Ge", "Ge", "Ge", "Ge", "Ge", "Ge", "Ge", "Ge", "Ge", "Ge", "Ge", "Ge", "Ge", "Ge", "Ge", "Ge", "Ge", "Ge", "Ge", "Ge", "Ge", "Ge", "Ge", "Ge", "Ge", "Ge", "Ge", "Ge", "Ge", "Ge", "Ge", "Ge", "Ge", "Ge", "Ge", "Ge", "Ge", "Ge", "Ge", "Ge", "Ge", "Ge", "Ge", "Ge", "Ge", "Ge", "Ge", "Ge", "Ge", "Ge", "Ge", "Ge", "Ge"], "positions_A": [[7.974, 0.037, 1.029], [7.982, 1.398, 3.057], [1.981, 2.819, 3.024], [1.989, 4.242, 1.02], [7.97, 0.012, 5.091], [7.988, 1.38, 7.152], [1.979, 2.819, 7.187], [1.997, 4.111, 5.105], [7.975, 5.647, 1.037], [0.0, 7.09, 3.001], [1.984, 8.515, 3.027], [2.002, 9.976, 1.085], [7.987, 5.637, 5.096], [7.947, 7.03, 7.214], [1.996, 8.505, 7.207], [1.94, 9.867, 5.061], [4.016, 0.047, 1.04], [4.002, 1.456, 3.008], [6.01, 2.821, 3.034], [6.001, 4.221, 1.029], [3.996, 0.029, 5.107], [3.995, 1.441, 7.222], [6.01, 2.818, 7.184], [5.994, 4.107, 5.104], [4.011, 5.647, 1.037], [3.992, 7.107, 3.004], [6.004, 8.509, 3.024], [5.993, 9.912, 1.014], [3.999, 5.64, 5.095], [4.054, 7.045, 7.209], [6.013, 8.495, 7.183], [6.036, 9.822, 5.107], [7.974, 0.037, 9.204], [7.982, 1.398, 11.232], [1.981, 2.819, 11.199], [1.989, 4.242, 9.195], [7.97, 0.012, 13.266], [7.988, 1.38, 15.327], [1.979, 2.819, 15.362], [1.997, 4.111, 13.279], [7.975, 5.647, 9.211], [0.0, 7.09, 11.175], [1.984, 8.515, 11.202], [2.002, 9.976, 9.259], [7.987, 5.637, 13.271], [7.947, 7.03, 15.388], [1.996, 8.505, 15.382], [1.94, 9.867, 13.236], [4.016, 0.047, 9.215], [4.002, 1.456, 11.183], [6.01, 2.821, 11.208], [6.001, 4.221, 9.204], [3.996, 0.029, 13.282], [3.995, 1.441, 15.397], [6.01, 2.818, 15.359], [5.994, 4.107, 13.279], [4.011, 5.647, 9.211], [3.992, 7.107, 11.179], [6.004, 8.509, 11.199], [5.993, 9.912, 9.189], [3.999, 5.64, 13.269], [4.054, 7.045, 15.384], [6.013, 8.495, 15.358], [6.036, 9.822, 13.282], [7.99, 0.0, 17.348], [7.99, 1.412, 19.346], [1.998, 2.825, 19.346], [1.998, 4.238, 17.348], [7.99, 0.0, 21.343], [7.99, 1.412, 23.341], [1.998, 2.825, 23.341], [1.998, 4.238, 21.343], [7.99, 0.0, 25.338], [7.99, 1.412, 27.336], [1.998, 2.825, 27.336], [1.998, 4.238, 25.338], [7.99, 0.0, 29.334], [7.99, 1.412, 31.331], [1.998, 2.825, 31.331], [1.998, 4.238, 29.334], [7.99, 5.65, 17.348], [7.99, 7.062, 19.346], [1.998, 8.475, 19.346], [1.998, 9.888, 17.348], [7.99, 5.65, 21.343], [7.99, 7.062, 23.341], [1.998, 8.475, 23.341], [1.998, 9.888, 21.343], [7.99, 5.65, 25.338], [7.99, 7.062, 27.336], [1.998, 8.475, 27.336], [1.998, 9.888, 25.338], [7.99, 5.65, 29.334], [7.99, 7.062, 31.331], [1.998, 8.475, 31.331], [1.998, 9.888, 29.334], [3.995, 0.0, 17.348], [3.995, 1.412, 19.346], [5.993, 2.825, 19.346], [5.993, 4.238, 17.348], [3.995, 0.0, 21.343], [3.995, 1.412, 23.341], [5.993, 2.825, 23.341], [5.993, 4.238, 21.343], [3.995, 0.0, 25.338], [3.995, 1.412, 27.336], [5.993, 2.825, 27.336], [5.993, 4.238, 25.338], [3.995, 0.0, 29.334], [3.995, 1.412, 31.331], [5.993, 2.825, 31.331], [5.993, 4.238, 29.334], [3.995, 5.65, 17.348], [3.995, 7.062, 19.346], [5.993, 8.475, 19.346], [5.993, 9.888, 17.348], [3.995, 5.65, 21.343], [3.995, 7.062, 23.341], [5.993, 8.475, 23.341], [5.993, 9.888, 21.343], [3.995, 5.65, 25.338], [3.995, 7.062, 27.336], [5.993, 8.475, 27.336], [5.993, 9.888, 25.338], [3.995, 5.65, 29.334], [3.995, 7.062, 31.331], [5.993, 8.475, 31.331], [5.993, 9.888, 29.334]]}, "superlattice_after_relaxing": {"cell_A": [[7.99, 0.0, 0.0], [0.0, 11.3, 0.0], [0.0, 0.0, 32.33]], "symbols": ["Zn", "Se", "Zn", "Se", "Zn", "Se", "Zn", "Se", "Zn", "Se", "Zn", "Se", "Mg", "Se", "Mg", "Se", "Zn", "Se", "Zn", "Se", "Mg", "Se", "Zn", "Se", "Zn", "Se", "Zn", "Se", "Mg", "Se", "Zn", "Se", "Zn", "Se", "Zn", "Se", "Zn", "Se", "Zn", "Se", "Zn", "Se", "Zn", "Se", "Mg", "Se", "Mg", "Se", "Zn", "Se", "Zn", "Se", "Mg", "Se", "Zn", "Se", "Zn", "Se", "Zn", "Se", "Mg", "Se", "Zn", "Se", "Ge", "Ge", "Ge", "Ge", "Ge", "Ge", "Ge", "Ge", "Ge", "Ge", "Ge", "Ge", "Ge", "Ge", "Ge", "Ge", "Ge", "Ge", "Ge", "Ge", "Ge", "Ge", "Ge", "Ge", "Ge", "Ge", "Ge", "Ge", "Ge", "Ge", "Ge", "Ge", "Ge", "Ge", "Ge", "Ge", "Ge", "Ge", "Ge", "Ge", "Ge", "Ge", "Ge", "Ge", "Ge", "Ge", "Ge", "Ge", "Ge", "Ge", "Ge", "Ge", "Ge", "Ge", "Ge", "Ge", "Ge", "Ge", "Ge", "Ge", "Ge", "Ge", "Ge", "Ge"], "positions_A": [[7.984, -0.014, 0.963], [7.982, 1.226, 3.086], [1.977, 2.641, 3.036], [1.989, 4.153, 1.07], [7.97, -0.139, 5.114], [7.988, 1.225, 7.165], [1.98, 2.658, 7.178], [1.995, 3.959, 5.101], [7.984, 5.638, 0.947], [-0.002, 6.927, 3.037], [1.98, 8.337, 3.003], [1.993, 9.809, 1.029], [7.977, 5.472, 5.112], [7.947, 6.878, 7.211], [1.992, 8.355, 7.14], [1.946, 9.729, 5.012], [3.994, -0.016, 0.937], [3.994, 1.282, 3.011], [6.005, 2.642, 3.024], [5.992, 4.156, 1.063], [4.004, -0.12, 5.108], [3.993, 1.28, 7.22], [6.007, 2.654, 7.173], [5.991, 3.942, 5.09], [3.992, 5.643, 0.969], [3.992, 6.955, 3.054], [6.006, 8.336, 3.042], [5.99, 9.806, 1.052], [4.004, 5.475, 5.115], [4.046, 6.892, 7.209], [6.008, 8.335, 7.172], [6.037, 9.674, 5.108], [7.974, -0.131, 9.203], [7.983, 1.235, 11.222], [1.981, 2.654, 11.162], [1.99, 4.085, 9.173], [7.969, -0.162, 13.249], [7.992, 1.278, 15.291], [1.974, 2.791, 15.392], [1.997, 3.954, 13.221], [7.977, 5.488, 9.204], [0.002, 6.925, 11.172], [1.986, 8.345, 11.136], [1.999, 9.805, 9.201], [7.975, 5.452, 13.247], [7.918, 6.921, 15.352], [1.993, 8.393, 15.286], [1.953, 9.721, 13.145], [4.012, -0.124, 9.205], [3.999, 1.288, 11.172], [6.008, 2.651, 11.164], [6.0, 4.065, 9.178], [4.009, -0.126, 13.273], [3.995, 1.343, 15.386], [6.018, 2.786, 15.409], [5.993, 3.928, 13.227], [4.009, 5.488, 9.204], [3.995, 6.944, 11.172], [6.007, 8.343, 11.164], [5.992, 9.75, 9.168], [4.01, 5.454, 13.237], [4.076, 6.935, 15.334], [6.009, 8.499, 15.401], [6.036, 9.664, 13.224], [8.0, 0.046, 17.469], [7.99, 1.606, 19.356], [2.003, 3.009, 19.361], [1.993, 4.283, 17.273], [7.995, 0.155, 21.339], [7.991, 1.574, 23.338], [1.999, 2.988, 23.363], [2.001, 4.402, 21.367], [7.99, 0.167, 25.341], [7.989, 1.574, 27.34], [1.996, 2.986, 27.365], [1.997, 4.4, 25.363], [7.988, 0.184, 29.347], [7.986, 1.476, 31.421], [1.994, 2.869, 31.26], [1.994, 4.423, 29.359], [7.987, 5.67, 17.495], [7.999, 7.253, 19.363], [2.004, 8.669, 19.36], [2.007, 9.969, 17.297], [7.998, 5.82, 21.353], [7.994, 7.231, 23.35], [2.0, 8.642, 23.376], [2.002, 10.042, 21.376], [7.99, 5.814, 25.34], [7.989, 7.227, 27.332], [1.996, 8.639, 27.364], [1.998, 10.057, 25.368], [7.987, 5.834, 29.333], [7.988, 7.117, 31.403], [1.996, 8.51, 31.243], [1.996, 10.073, 29.355], [3.997, 0.049, 17.503], [4.005, 1.606, 19.38], [5.997, 3.012, 19.389], [6.006, 4.266, 17.3], [3.997, 0.158, 21.355], [3.998, 1.578, 23.346], [5.996, 2.99, 23.368], [5.997, 4.414, 21.38], [3.996, 0.167, 25.341], [3.994, 1.576, 27.333], [5.992, 2.986, 27.367], [5.994, 4.401, 25.367], [3.992, 0.186, 29.334], [3.992, 1.473, 31.403], [5.989, 2.87, 31.256], [5.991, 4.424, 29.357], [4.007, 5.659, 17.469], [3.994, 7.241, 19.349], [5.994, 8.651, 19.354], [5.996, 9.964, 17.293], [3.995, 5.818, 21.348], [3.996, 7.23, 23.347], [5.995, 8.64, 23.365], [5.994, 10.044, 21.363], [3.996, 5.813, 25.34], [3.993, 7.226, 27.334], [5.992, 8.639, 27.364], [5.993, 10.054, 25.363], [3.993, 5.833, 29.336], [3.991, 7.112, 31.411], [5.988, 8.51, 31.253], [5.989, 10.073, 29.359]]}, "run_times": ["r²SCAN+rVV10 relaxation of a strained layer in VASP, 2 runs (4 to 32 atoms): 65 to 2,066 s each on 16 vCPUs (Intel Xeon).", "r²SCAN and HSE06 levels of a strained layer in VASP, 2 runs (4 to 32 atoms): 246 to 1,396 s each on 16 vCPUs (Intel Xeon).", "r²SCAN levels of a strained layer, without and with spin–orbit coupling, in VASP, 2 runs (4 to 32 atoms): 62 to 716 s each on 16 vCPUs (AMD EPYC, Intel Xeon).", "r²SCAN relaxation of the superlattice in VASP (128 atoms): 3,136 s on 60 vCPUs (Intel Xeon)."]}